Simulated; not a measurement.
{"formula": "SrIn2Se4", "space_group": "Fddd", "property": "point defect", "of": {"defect": "interstitial In"}, "method": {"name": "r²SCAN+rVV10 supercell at one k-point, searched from several starting structures in PBEsol, corrected for its size, and set against HSE06's band edges", "program": "VASP 6.6.1, with our DFT code for the band edges and the permittivity, and pydefect 0.10.1 for the correction", "known_error": "This sort of defect wasn't checked systematically, but donors' levels deeper than 0.1 eV were 0.4 eV from measured ones on average, and anion vacancies' 0.6 eV; formation energies were 0.5 eV off for Schottky and Frenkel pairs, nearly all in halides, and a like calculation of neutral oxygen vacancies was 0.8 eV off."}, "notes": ["Charges from +3 to +1 were calculated, in a supercell of 56 atoms whose images lie 12.9 Å apart. There, at one mean-value k-point, away from Γ, VASP relaxed eight defect structures with PBEsol, and then, with r²SCAN+rVV10, the best at each charge that the defect held. A relaxation stops, often at its first step in the second functional, once it is predicted to gain under 4 meV more in the first or 8 meV in the second, and that gain is counted. One that runs out of steps may have up to 50 meV left. The size correction (after Kumagai and Oba) uses a static permittivity of 8.7 to 11.7 by axis.", "The remaining notes are on the crystal's structure and ground state.", "The gap in r²SCAN+rVV10 is typically 20 to 30% too narrow, by our tests."], "caution": "Some of these results are doubtful; see the notes after them.", "values": {"host_band_gap_eV": 2.55, "stable_charges": [3, 1], "further_charges_may_be_stable": true, "transition_levels": [{"charges": "+3/+1", "above_valence_band_eV": 0.36, "below_conduction_band_eV": 2.19}], "formation_energy_with_fermi_level_at_valence_band_top_eV": {"+3": -1.56, "+2": -1.17, "+1": -0.84}, "formation_energy_with_fermi_level_in_mid_gap_eV": 0.44, "growth_for_these_energies": {"favours_the_defect": "most", "chemical_potentials_from_elements_at_0_K_eV": {"In": -0.26}, "in_equilibrium_with": ["solid SrSe from the Materials Project", "solid InSe from the Materials Project"]}, "opposite_growth": {"chemical_potentials_from_elements_at_0_K_eV": {"In": -1.83}, "in_equilibrium_with": ["elemental Se", "solid SrSe from the Materials Project"], "adds_to_formation_energy_eV": 1.57}, "capture_of_a_carrier": {"charge_before": 3, "captures": "electron", "zero_phonon_line_eV": 2.16, "relaxation_energy_eV": 1.02, "mean_phonon_energy_meV": 14, "huang_rhys_factor": 72.2, "classical_barrier_to_nonradiative_capture_eV": 0.32, "emission_peak_if_radiative_eV": 1.14, "emission_width_at_300_K_eV": 0.55}}, "structure": {"origin_choice": 2, "cell": {"a": 13.551, "b": 21.907, "c": 21.977}, "sites": [["Sr", "8a", 0.125, 0.125, 0.125], ["Sr", "8b", 0.125, 0.125, 0.625], ["Sr", "16f", 0.125, 0.3722, 0.125], ["In", "32h", 0.0883, 0.0001, 0.9458], ["In", "32h", 0.1248, 0.2506, 0.4888], ["Se", "32h", 0.0014, 0.0901, 0.4999], ["Se", "32h", 0.0012, 0.3409, 0.2498], ["Se", "32h", 0.0094, 0.0014, 0.1577], ["Se", "32h", 0.0178, 0.2514, 0.5889]], "relaxed_in": "r²SCAN+rVV10", "starting_structure": "a calculated one from the Materials Project"}, "ground_state": {"method": "r²SCAN+rVV10", "program": "our DFT code", "energy_above_hull_meV_per_atom": 0, "magnetic_order": "none"}, "notes_on_the_results": {"notes": ["Aligned by the mean electrostatic potential, HSE06's valence-band top lies 0.26 eV below r²SCAN+rVV10's, and its conduction-band bottom 0.16 eV above r²SCAN+rVV10's, whose gap is 2.13 eV with the supercell's settings. Unless it is said below, a deep level stays put while those edges move, so its depth changes by that edge's shift.", "The level (+3/+1) takes more than one electron at once, but there the charge +2 lies 0.03 eV higher, so near that a negative U isn't shown.", "At a charge of +3, it has 4 Se at 2.63 to 2.65 Å, and 2 Se atoms have moved 0.7 to 0.8 Å towards it. At a charge of +1, it has 8 Se at 3.05 to 3.60 Å, 4 In at 3.48 to 3.65 Å and 2 Sr at 3.58 Å.", "From its element at 0 K, whatever else that would form, it costs 0.26 eV less.", "At a charge of +3 the defect can capture an electron from the conduction-band bottom, which frees 2.16 eV. The atoms then move, by 9.1 amu^½ Å in mass-weighted distance, and give 1.02 eV to phonons, so the emission peaks at 1.14 eV. Of that relaxation, 0.14 eV is the correction for the cell's size, mostly for the ions' polarisation beyond it. The motion and its forces are only those within the cell. By the forces that set off that motion, the phonons' mean energy is 14 meV, and so the Huang–Rhys factor is 72. That makes the band 0.28 eV wide at half its height in the cold, and 0.55 eV at 300 K. The two states' parabolas cross 0.32 eV up, which is the classical barrier to capture without light. Any error in HSE06's gap passes into these energies. This capture is at the level (+3/+2), 0.39 eV above the valence-band top and 2.16 eV below the conduction-band bottom. That isn't among the levels above, since the state at a charge of +2 misses being stable by 0.03 eV where it comes nearest. In that state, with one unpaired electron and 42% of the atoms' spin on one In, it has 4 Se at 2.79 to 3.01 Å. Stiff modes rule the phonons' mean energy, so the Huang–Rhys factor is a lower bound. In our tests in GaN, this method's emission peaks were 0.15 to 0.9 eV too low.", "No run was made at a negative charge, since the search stops where PBEsol shows no level of the defect's own for more electrons, so such a state isn't ruled out. No search was made for a distortion that traps its electron on the host's atoms, and one so light is taken to stay free.", "No charge more negative than +1 was calculated. The defect may rearrange again to take more carriers, so which of those are stable isn't known.", "These numbers aren't settled, and are only for information. With the Fermi level at the valence-band top, the formation energy came out at 1.69 eV at a charge of 0. Counted from the valence-band top, the runs put the level (+1/0) at 2.52 eV.", "With the Fermi level less than 0.84 eV above the valence-band top its energy is below zero, so it would form until it had pushed the Fermi level back.", "The size correction reaches 1.8 eV, so the energy at a charge of +3 is less sure. Each charge's spin was chosen at a k-point that splits degenerate levels, and in PBEsol unless another came close there, so a higher one may be the true one. Only its likeliest places were calculated, so a lower one may have been missed. Only the nearest neighbours are listed, so longer bonds may be left out. HSE06 often makes so wide a gap too narrow, by a few tenths of an eV or, in the widest, by over 2 eV, so levels may lie further from one edge or both than is given, and one just inside the true gap may be missed. The edges' error also passes into the formation energies of charged states, and of those with a shallow or localised carrier."]}, "run_times": {"this_property": ["Our DFT code, r²SCAN single point, 2 runs (56 atoms): 53 s (2×2×2 k-mesh) and 74 s (3×3×3 k-mesh) on 4 vCPUs (Intel Xeon 6975P-C).", "Our DFT code, r²SCAN single point with band energies, 3 runs (56 atoms): from 82 s (3×3×3 k-mesh, bands at 4 k-points) to 6.0 min (2×2×2 k-mesh, bands at 12 k-points) on 4 vCPUs, summing to 11 min.", "Our DFT code, HSE06 single point with band energies (56 atoms, 4 k-points, bands at 2 k-points): 10 min on 32 vCPUs (AMD EPYC).", "Our DFT code, r²SCAN DFPT Γ-point phonons, permittivity and Born charges with their ground state (56 atoms, 16 k-points, further k-points of its own for the field's response): 14 min on 16 vCPUs (AMD EPYC).", "pydefect, finite-size charge corrections, 13 runs: 2 s each on 4 vCPUs (Intel Xeon), summing to 26 s.", "Its runs, timed or not, include those on the perfect crystal, and any on an element, but not those behind its hull of competing phases."]}}